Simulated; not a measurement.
{"formula": "NbSe2", "space_group": "R3m", "property": "phonon-limited electrical resistivity", "method": {"name": "An attempt at harmonic phonons and their coupling to each spin's electrons by linear response in PBEsol, without spin–orbit coupling", "program": "dft", "known_error": "It leaves out magnons and disorder of the spins, and in our tests it gave 0.24 to 0.79 times the measured resistivities of seven magnets that are ordered at 300 K, and Fe's current a polarisation of 21%, against 77% measured in a film (arXiv:2412.20531)."}, "notes": ["It's in PBEsol since the DFT code's linear response in r²SCAN doesn't take magnets.", "The remaining notes are on the crystal's structure and ground state.", "r²SCAN+rVV10 can give a metal moments that are too large, or that the real one lacks, and can choose the wrong order."], "caution": "The crystal's structure or ground state is in some doubt; see the notes after the results.", "structure": {"cell": {"a": 3.473, "c": 19.38}, "sites": [["Nb", "3a", 0, 0, 0], ["Se", "3a", 0, 0, 0.2474], ["Se", "3a", 0, 0, 0.4196]], "relaxed_in": "r²SCAN+rVV10", "starting_structure": "a measured one from the Crystallography Open Database"}, "values": {"resistivity_300K_microohm_cm": null}, "ground_state": {"method": "r²SCAN+rVV10", "program": "dft", "energy_above_hull_meV_per_atom": 0, "magnetic_order": "ferromagnetic", "kind_of_order_is_decided_in_this_method": false}, "notes_on_the_results": {"notes": ["No value is given. PBEsol loses its moments, so the response would be of another state than the ground state's. Either state may be the real one.", "The remaining notes are on the crystal's structure and ground state.", "The magnetic order is undecided, since the lowest states are too close to rank with confidence.", "The gap depends on the order: in r²SCAN+rVV10 and on the same k-points, another state, with opposed spins and no net moment, has a gap of 0.26 eV."]}, "run_times": {"this_property": ["PBEsol single point (3 atoms, 196 k-points, spin-polarised): 5 s on 4 vCPUs (AMD EPYC).", "PBEsol relaxation (3 atoms, 578 k-points, spin-polarised, 8 steps): 18 s on 4 vCPUs (AMD EPYC).", "PBEsol relaxation, 2 runs (3 atoms, 4,000 k-points): 11 s (spin-polarised, 2 steps) and 12 s (6 steps) on 16 vCPUs (AMD EPYC).", "Together these used 7.7 vCPU-minutes."]}}